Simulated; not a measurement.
{"series": "K through sheets with no defect", "what_changes": "the sheet", "about": "These values are gathered from the members' own records, and the series may have further members that aren't given here. A pair of members is compared in the methods that have both. The methods disagree on it if two put it in opposite orders, each by more than any stated margin, and it's otherwise too close to tell if one is within that margin. Signs are counted likewise. A percentage is null where the mean size is within the margin. Agreement between methods doesn't show that they're right.", "quantities": [{"quantity": "the barrier for one neutral atom to pass through, from where it lands on the upper face (0 where it falls into the opening; a low one can hide a deep trap, as it leaves out the energy to get away), in eV", "methods_and_checks": ["Plane-wave PAW DFT in our DFT code, on a neutral, free-standing sheet. r²SCAN+rVV10 (in TaS₂ and NbS₂, rev-vdW-DF2) relaxed the minima and paths, which the learned potential PET-MAD-S 1.6 proposed, and the other functionals are single points at its structures. The barriers are unchecked, as we found no measured one for a metal's passage through a known opening. Against related measurements, mostly on supported sheets or bulk crystals, r²SCAN+rVV10 missed two of our marks. Taking a top under the free atom's energy plus 0.3 eV as passable, it gave 4 of 5 reported outcomes (3 of them inferred with DFT's help), but not the only one that was blocked, Au at bilayer silica. For K on graphene it gave a binding 46% (0.46 eV) stronger, and a height just over 7% lower, than those on graphite, against marks of 25% and 7%. It met our marks on 6 bond lengths in graphene's holes (1.2% off on average; 4 are EXAFS fits of N-doped carbon powders) and on adatoms' sites and magnetism (5 of 6 right, but not Co's site). The search can miss a lower path or minimum. A second one, with other random starts and twice the effort, moved 5 of 58 random cases' barriers by over 0.1 eV: one down by 0.4 eV (53%), and four up by 8 to 14%. Another learned potential led DFT to a barrier over 0.1 eV lower in 2 of 27 (by 4 to 5%), and to such a deeper minimum in 1 of 28 (by 7% of its binding). Cells about twice as large moved 10 barriers by 0.05 eV on average (1.5% of their mean, but 45% of the smallest), and their binding energies by up to 7%, though the cases that depend most on the k-mesh weren't among them. In 4 cases VASP, on the same structures, differed by up to 0.02 eV in the barrier (at most 8%) and up to 0.13 eV in the binding energy (29% of that one)."], "members": [{"member": "graphene", "note": "In r²SCAN+rVV10 the cell's moment is 0 μB at the upper landing and 3 at the top, so the barrier assumes that the spin changes freely on the way.", "r²SCAN+rVV10": 16.15, "HSE06+rVV10": 16.91, "rev-vdW-DF2": 15.59, "RPBE": 15.23}, {"member": "hexagonal bilayer SiO₂", "r²SCAN+rVV10": 1.08, "HSE06+rVV10": 1.14, "rev-vdW-DF2": 1.17, "RPBE": 1.58}, {"member": "monolayer 1H-MoSe₂", "r²SCAN+rVV10": 8.01, "HSE06+rVV10": 7.61, "rev-vdW-DF2": 7.69, "RPBE": 8.17}, {"member": "monolayer 1H-MoS₂", "r²SCAN+rVV10": 10.74, "HSE06+rVV10": 10.33, "rev-vdW-DF2": 10.35, "RPBE": 10.91}, {"member": "monolayer 1H-MoTe₂", "r²SCAN+rVV10": 5.5, "HSE06+rVV10": 5.15, "rev-vdW-DF2": 5.37, "RPBE": 5.59}, {"member": "monolayer 1H-NbS₂", "rev-vdW-DF2": 7.51, "r²SCAN+rVV10": 8.14, "RPBE": 7.61}, {"member": "monolayer 1H-TaS₂", "rev-vdW-DF2": 8.02, "r²SCAN+rVV10": 8.51, "RPBE": 8.18}, {"member": "monolayer 1H-WSe₂", "r²SCAN+rVV10": 8.54, "HSE06+rVV10": 8.39, "rev-vdW-DF2": 8.25, "RPBE": 8.77}, {"member": "monolayer 1H-WS₂", "r²SCAN+rVV10": 11.66, "HSE06+rVV10": 11.51, "rev-vdW-DF2": 11.32, "RPBE": 11.95}, {"member": "monolayer 1T-HfSe₂", "note": "The finer k-mesh moved r²SCAN+rVV10's barrier from 5.59 to 6.34 eV, so it probably depends on the cell's size too. On that mesh the guest leaves a band partly filled, which at this coverage costs an energy that a lone atom wouldn't pay.", "r²SCAN+rVV10": 6.34, "HSE06+rVV10": 6.4, "rev-vdW-DF2": 5.62, "RPBE": 5.59}, {"member": "monolayer 1T-HfS₂", "note": "The finer k-mesh moved r²SCAN+rVV10's barrier from 6.50 to 7.02 eV, so it probably depends on the cell's size too. On that mesh the guest leaves a band partly filled, which at this coverage costs an energy that a lone atom wouldn't pay.", "r²SCAN+rVV10": 7.02, "HSE06+rVV10": 7.08, "rev-vdW-DF2": 6.4, "RPBE": 6.32}, {"member": "monolayer 1T-PtSe₂", "note": "The finer k-mesh moved r²SCAN+rVV10's barrier from 4.61 to 4.90 eV, so it probably depends on the cell's size too. On that mesh the guest leaves a band partly filled, which at this coverage costs an energy that a lone atom wouldn't pay.", "r²SCAN+rVV10": 4.9, "HSE06+rVV10": 4.9, "rev-vdW-DF2": 4.42, "RPBE": 4.32}, {"member": "monolayer 1T-PtS₂", "note": "In r²SCAN+rVV10 the cell's moment is 1 μB at the upper landing and 3 at the top, so the barrier assumes that the spin changes freely on the way.", "r²SCAN+rVV10": 6.47, "HSE06+rVV10": 6.66, "rev-vdW-DF2": 6.07, "RPBE": 5.87}, {"member": "monolayer 1T-SnS₂", "note": "The finer k-mesh moved r²SCAN+rVV10's barrier from 4.88 to 5.22 eV, so it probably depends on the cell's size too. On that mesh the guest leaves a band partly filled, which at this coverage costs an energy that a lone atom wouldn't pay.", "r²SCAN+rVV10": 5.22, "HSE06+rVV10": 5.17, "rev-vdW-DF2": 4.5, "RPBE": 4.13}, {"member": "monolayer 1T-TiS₂", "r²SCAN+rVV10": 6.2, "HSE06+rVV10": 6.19, "rev-vdW-DF2": 5.81, "RPBE": 5.52}, {"member": "monolayer 1T-ZrS₂", "note": "The finer k-mesh moved r²SCAN+rVV10's barrier from 5.86 to 6.33 eV, so it probably depends on the cell's size too. On that mesh the guest leaves a band partly filled, which at this coverage costs an energy that a lone atom wouldn't pay.", "r²SCAN+rVV10": 6.33, "HSE06+rVV10": 6.39, "rev-vdW-DF2": 5.8, "RPBE": 5.56}, {"member": "monolayer GaS", "r²SCAN+rVV10": 4.12, "HSE06+rVV10": 4.04, "rev-vdW-DF2": 3.94, "RPBE": 4.43}, {"member": "monolayer GaSe", "r²SCAN+rVV10": 2.97, "HSE06+rVV10": 2.95, "rev-vdW-DF2": 2.85, "RPBE": 3.27}, {"member": "monolayer InSe", "note": "The finer k-mesh moved r²SCAN+rVV10's binding energy from 1.95 to 1.67 eV, so it probably depends on the cell's size too. On that mesh the guest leaves a band partly filled, which at this coverage costs an energy that a lone atom wouldn't pay.", "r²SCAN+rVV10": 2.66, "HSE06+rVV10": 2.6, "rev-vdW-DF2": 2.73, "RPBE": 2.92}, {"member": "monolayer h-BN", "r²SCAN+rVV10": 11.08, "HSE06+rVV10": 11.56, "rev-vdW-DF2": 10.82, "RPBE": 10.42}], "agreement": {"margin": 0.1, "all methods": {"on_each_member's_sign": {"agree": 20, "disagree": 0}, "on_each_pair's_order": {"agree": 175, "disagree": 6, "too_close_to_tell": 9}}, "rev-vdW-DF2 against r²SCAN+rVV10": {"on_each_member's_sign": {"agree": 20, "disagree": 0}, "on_each_pair's_order": {"agree": 184, "disagree": 2, "too_close_to_tell": 4}, "mean_difference": -0.37, "mean_absolute_difference_as_percent_of_the_mean_size": 5.5, "mean_absolute_difference_in_changes_between_members_as_percent_of_their_mean_size": 6.9}, "RPBE against r²SCAN+rVV10": {"on_each_member's_sign": {"agree": 20, "disagree": 0}, "on_each_pair's_order": {"agree": 177, "disagree": 5, "too_close_to_tell": 8}, "mean_difference": -0.265, "mean_absolute_difference_as_percent_of_the_mean_size": 7.0, "mean_absolute_difference_in_changes_between_members_as_percent_of_their_mean_size": 14.9}, "HSE06+rVV10 against r²SCAN+rVV10": {"on_each_member's_sign": {"agree": 18, "disagree": 0}, "on_each_pair's_order": {"agree": 150, "disagree": 0}, "mean_difference": -0.000556, "mean_absolute_difference_as_percent_of_the_mean_size": 2.7, "mean_absolute_difference_in_changes_between_members_as_percent_of_their_mean_size": 7.3}}}, {"quantity": "the atom's binding energy in the deepest minimum that was found at the opening with the sheet's atoms in their places, from the free atom (positive where it binds), in eV", "methods_and_checks": ["Plane-wave PAW DFT in our DFT code, on a neutral, free-standing sheet. r²SCAN+rVV10 (in TaS₂ and NbS₂, rev-vdW-DF2) relaxed the minima and paths, which the learned potential PET-MAD-S 1.6 proposed, and the other functionals are single points at its structures. The barriers are unchecked, as we found no measured one for a metal's passage through a known opening. Against related measurements, mostly on supported sheets or bulk crystals, r²SCAN+rVV10 missed two of our marks. Taking a top under the free atom's energy plus 0.3 eV as passable, it gave 4 of 5 reported outcomes (3 of them inferred with DFT's help), but not the only one that was blocked, Au at bilayer silica. For K on graphene it gave a binding 46% (0.46 eV) stronger, and a height just over 7% lower, than those on graphite, against marks of 25% and 7%. It met our marks on 6 bond lengths in graphene's holes (1.2% off on average; 4 are EXAFS fits of N-doped carbon powders) and on adatoms' sites and magnetism (5 of 6 right, but not Co's site). The search can miss a lower path or minimum. A second one, with other random starts and twice the effort, moved 5 of 58 random cases' barriers by over 0.1 eV: one down by 0.4 eV (53%), and four up by 8 to 14%. Another learned potential led DFT to a barrier over 0.1 eV lower in 2 of 27 (by 4 to 5%), and to such a deeper minimum in 1 of 28 (by 7% of its binding). Cells about twice as large moved 10 barriers by 0.05 eV on average (1.5% of their mean, but 45% of the smallest), and their binding energies by up to 7%, though the cases that depend most on the k-mesh weren't among them. In 4 cases VASP, on the same structures, differed by up to 0.02 eV in the barrier (at most 8%) and up to 0.13 eV in the binding energy (29% of that one)."], "members": [{"member": "graphene", "r²SCAN+rVV10": 1.46, "HSE06+rVV10": 1.33, "rev-vdW-DF2": 1.25, "RPBE": 0.89}, {"member": "hexagonal bilayer SiO₂", "r²SCAN+rVV10": 0.6, "HSE06+rVV10": 0.45, "rev-vdW-DF2": 0.72, "RPBE": 0.08}, {"member": "monolayer 1H-MoSe₂", "r²SCAN+rVV10": 1.61, "HSE06+rVV10": 1.58, "rev-vdW-DF2": 1.27, "RPBE": 0.87}, {"member": "monolayer 1H-MoS₂", "r²SCAN+rVV10": 1.94, "HSE06+rVV10": 1.91, "rev-vdW-DF2": 1.62, "RPBE": 1.22}, {"member": "monolayer 1H-MoTe₂", "r²SCAN+rVV10": 1.51, "HSE06+rVV10": 1.56, "rev-vdW-DF2": 1.2, "RPBE": 0.82}, {"member": "monolayer 1H-NbS₂", "rev-vdW-DF2": 3.57, "r²SCAN+rVV10": 3.64, "RPBE": 3.16}, {"member": "monolayer 1H-TaS₂", "rev-vdW-DF2": 3.41, "r²SCAN+rVV10": 3.51}, {"member": "monolayer 1H-WSe₂", "r²SCAN+rVV10": 1.22, "HSE06+rVV10": 1.15, "rev-vdW-DF2": 0.89, "RPBE": 0.46}, {"member": "monolayer 1H-WS₂", "r²SCAN+rVV10": 1.48, "HSE06+rVV10": 1.4, "rev-vdW-DF2": 1.18, "RPBE": 0.75}, {"member": "monolayer 1T-HfSe₂", "note": "The finer k-mesh moved r²SCAN+rVV10's barrier from 5.59 to 6.34 eV, so it probably depends on the cell's size too. On that mesh the guest leaves a band partly filled, which at this coverage costs an energy that a lone atom wouldn't pay.", "r²SCAN+rVV10": 2.67, "HSE06+rVV10": 2.56, "rev-vdW-DF2": 2.5, "RPBE": 2.18}, {"member": "monolayer 1T-HfS₂", "note": "The finer k-mesh moved r²SCAN+rVV10's barrier from 6.50 to 7.02 eV, so it probably depends on the cell's size too. On that mesh the guest leaves a band partly filled, which at this coverage costs an energy that a lone atom wouldn't pay.", "r²SCAN+rVV10": 2.8, "HSE06+rVV10": 2.66, "rev-vdW-DF2": 2.65, "RPBE": 2.34}, {"member": "monolayer 1T-PtSe₂", "note": "The finer k-mesh moved r²SCAN+rVV10's barrier from 4.61 to 4.90 eV, so it probably depends on the cell's size too. On that mesh the guest leaves a band partly filled, which at this coverage costs an energy that a lone atom wouldn't pay.", "r²SCAN+rVV10": 2.03, "HSE06+rVV10": 1.93, "rev-vdW-DF2": 1.79, "RPBE": 1.44}, {"member": "monolayer 1T-PtS₂", "r²SCAN+rVV10": 2.25, "HSE06+rVV10": 2.1, "rev-vdW-DF2": 2.01, "RPBE": 1.66}, {"member": "monolayer 1T-SnS₂", "note": "The finer k-mesh moved r²SCAN+rVV10's barrier from 4.88 to 5.22 eV, so it probably depends on the cell's size too. On that mesh the guest leaves a band partly filled, which at this coverage costs an energy that a lone atom wouldn't pay.", "r²SCAN+rVV10": 2.75, "HSE06+rVV10": 2.58, "rev-vdW-DF2": 2.65, "RPBE": 2.26}, {"member": "monolayer 1T-TiS₂", "r²SCAN+rVV10": 3.45, "HSE06+rVV10": 3.17, "rev-vdW-DF2": 3.21, "RPBE": 2.89}, {"member": "monolayer 1T-ZrS₂", "note": "The finer k-mesh moved r²SCAN+rVV10's barrier from 5.86 to 6.33 eV, so it probably depends on the cell's size too. On that mesh the guest leaves a band partly filled, which at this coverage costs an energy that a lone atom wouldn't pay.", "r²SCAN+rVV10": 3.01, "HSE06+rVV10": 2.84, "rev-vdW-DF2": 2.83, "RPBE": 2.54}, {"member": "monolayer GaS", "r²SCAN+rVV10": 1.27, "HSE06+rVV10": 1.22, "rev-vdW-DF2": 1.15, "RPBE": 0.8}, {"member": "monolayer GaSe", "r²SCAN+rVV10": 1.11, "HSE06+rVV10": 1.03, "rev-vdW-DF2": 1.26, "RPBE": 0.8}, {"member": "monolayer InSe", "note": "The finer k-mesh moved r²SCAN+rVV10's binding energy from 1.95 to 1.67 eV, so it probably depends on the cell's size too. On that mesh the guest leaves a band partly filled, which at this coverage costs an energy that a lone atom wouldn't pay.", "r²SCAN+rVV10": 1.67, "HSE06+rVV10": 1.58, "rev-vdW-DF2": 1.72, "RPBE": 1.28}, {"member": "monolayer h-BN", "r²SCAN+rVV10": 0.19, "HSE06+rVV10": 0.19, "rev-vdW-DF2": 0.22, "RPBE": -0.08}]}]}